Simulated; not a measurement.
{"formula": "KCu4(PO4)3", "space_group": "P-1", "property": "band gap", "method": {"name": "HSE06, without phonons or spin–orbit coupling", "program": "dft", "known_error": "In our tests on nine magnetic oxides of copper, HSE06's gap was always wider than the measured one, by 1.4 eV on average."}, "notes": ["The least direct gap is taken within one spin.", "Excitations within a partly filled d shell can absorb light far below this gap.", "Coordinates of k are in the reciprocal axes of the conventional cell.", "The remaining notes are on the crystal's structure and ground state.", "r²SCAN can choose the wrong magnetic order, or give one to a crystal that really has none."], "structure": {"cell": {"a": 7.453, "b": 7.839, "c": 9.466, "alpha": 108.17, "beta": 113.16, "gamma": 92.29}, "sites": [["K", "2i", 0.1936, 0.3651, 0.175], ["Cu", "2i", 0.1943, 0.8797, 0.2153], ["Cu", "2i", 0.2377, 0.9683, 0.5801], ["Cu", "2i", 0.2357, 0.6009, 0.6017], ["Cu", "2i", 0.4748, 0.7086, 0.0503], ["P", "2i", 0.1173, 0.3534, 0.7512], ["P", "2i", 0.2012, 0.9504, 0.8881], ["P", "2i", 0.4742, 0.2476, 0.55], ["O", "2i", 0.008, 0.6505, 0.1553], ["O", "2i", 0.0155, 0.0349, 0.1546], ["O", "2i", 0.0492, 0.4825, 0.6524], ["O", "2i", 0.0959, 0.1603, 0.6333], ["O", "2i", 0.2248, 0.8499, 0.7272], ["O", "2i", 0.25, 0.825, 0.9929], ["O", "2i", 0.3188, 0.0681, 0.4483], ["O", "2i", 0.3374, 0.4381, 0.8751], ["O", "2i", 0.3415, 0.1348, 0.9815], ["O", "2i", 0.3743, 0.7583, 0.5271], ["O", "2i", 0.3786, 0.4124, 0.5465], ["O", "2i", 0.4141, 0.749, 0.2712]], "relaxed_in": "r²SCAN", "starting_structure": "a measured one from the Crystallography Open Database"}, "values": {"band_gap_eV": 3.75, "gap_type": "between opposite spins", "valence_top_at": "Γ", "conduction_bottom_at": "zone-boundary point k = (0.5, 0, 0)", "least_direct_gap_eV": 3.82, "least_direct_gap_at": "zone-boundary point k = (0, 0, 0.5)", "sizes_of_the_largest_moments_within_atomic_spheres_μB": {"Cu": 0.79}}, "ground_state": {"method": "r²SCAN", "program": "dft", "energy_above_hull_meV_per_atom": 2, "band_gap_eV": 1.31, "magnetic_order": "ferrimagnetic"}, "notes_on_the_results": {"notes": ["The valence top is in the spin of the negative moments, and the conduction bottom in the other.", "The remaining notes are on the crystal's structure and ground state.", "Its opposed Cu moments are equal, as in an antiferromagnet, and it counts as ferrimagnetic only because no symmetry relates their sites."]}, "run_times": {"this_property": ["HSE06 single point with band energies (40 atoms, 18 k-points, bands at 10 k-points, spin-polarised): 75 s on 32 vCPUs (AMD EPYC)."]}}